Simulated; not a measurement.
{"formula": "La2Co2Ga2C", "space_group": "C2/m", "property": "surface energy and work function", "of": {"face": "(1 0 0)", "termination": "half a plane of C, with La at 0.45 Å beneath it as cut"}, "method": {"name": "r²SCAN on a slab", "program": "dft", "known_error": "In our r²SCAN tests on four faces of Fe and Ni, work functions were 0.25 to 1.0 eV too low, and Fe's mean surface energy matched measurement; other magnets' are untested."}, "notes": ["The slab was started in the crystal's magnetic order, and no other was tried at the face.", "The surface stress is rough: in our test on one face of a metal, it went from 0.8 to 1.9 N/m with the mesh and the thickness.", "The moments are sizes, for each element's outermost atoms, however deep those lie. Each is within a sphere whose radius is about 0.4 of its atom's shortest bond, so a change in that bond at the face changes the value by that alone.", "The cut leaves half of one plane on each side, and a face that ends in a whole plane can have very different values.", "The slab is bare and stoichiometric. A learned potential (PET-OMat) chose its cut and starting positions, from which r²SCAN relaxed it. A reconstruction may have been missed, and no other thickness was tried.", "The remaining notes are on the crystal's structure and ground state.", "r²SCAN puts the magnetic metals Cr, Fe and Co too low in energy beside many of their compounds, so one that has been made can seem unstable, most of all where that element is among its competing phases.", "r²SCAN can give a metal moments that are too large, or that the real one lacks, and can choose the wrong order."], "caution": "Some of these results are doubtful; see the notes after them.", "structure": {"cell": {"a": 11.292, "b": 4.154, "c": 7.258, "beta": 129.52}, "sites": [["La", "4i", 0.4478, 0, 0.7062], ["Co", "4i", 0.1854, 0, 0.0859], ["Ga", "4i", 0.1817, 0, 0.7494], ["C", "2a", 0, 0, 0]], "relaxed_in": "r²SCAN", "starting_structure": "a calculated one from the Alexandria database", "slab": {"atoms": 42, "thickness_A": 13.1, "surface_cell": {"a": 8.31, "b": 8.3, "gamma": 60.9}}}, "values": {"surface_energy_J_per_m2": 1.64, "work_function_eV": 2.11, "tensile_surface_stress_averaged_over_directions_N_per_m": 0.3, "outer_atoms_move_out_from_slab_middle_A": {"C": -1.11}, "moment_within_spheres_of_topmost_atoms_μB": {"Co": 1.39}, "their_moment_within_spheres_in_the_crystal_μB": {"Co": 0.86}}, "ground_state": {"method": "r²SCAN", "program": "dft", "energy_above_hull_meV_per_atom": 14, "magnetic_order": "antiferromagnetic"}, "notes_on_the_results": {"notes": ["Relaxing moves C atoms by up to 1.4 Å, so the values are of a face that has rearranged, and may no longer end as it was cut.", "The cut breaks 19.9 La–Co (3.08 to 3.39 Å), 13.3 La–Ga (3.19 to 3.24 Å), 6.6 La–C (2.73 to 2.79 Å), 6.6 La–La (3.63 to 3.85 Å) and 3.3 Co–C (1.76 Å) bonds per nm², for the two new faces together.", "Another cut of this face gives 1.63 J/m².", "The remaining notes are on the crystal's structure and ground state.", "In its magnetic order, a distortion strains the crystal by up to 0.8% and shifts atoms by up to 0.03 Å, which is averaged out in the structure that is given."]}, "run_times": {"this_property": ["The learned potential PET-OMat, first guess at the structure, which DFT may not use (14 atoms): 10 s on 4 vCPUs (Intel Xeon).", "The learned potential PET-OMat, screening and relaxations of candidate slabs, 3 runs (at most 96 atoms): from 71 s (1 face) to 2.9 min (15 faces) on 16 vCPUs, summing to 5.9 min.", "r²SCAN relaxation in a fixed cell, 4 runs (spin-polarised, cell with vacuum): from 44 s (28 atoms, 30 k-points, 5 steps) to 3.5 min (42 atoms, 25 k-points, 8 steps) on 16 vCPUs, summing to 8.5 min.", "r²SCAN single point, 7 runs (spin-polarised): from 90 s (14 atoms, 756 k-points) to 2.9 min (42 atoms, 49 k-points, cell with vacuum) on 16 vCPUs, summing to 16 min.", "Together these used 8.1 vCPU-hours.", "These runs were for 4 cuts of its faces together."]}}